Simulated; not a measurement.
{"property": "binding of a point defect to a dislocation", "host": "AlN", "host_structure": "wurtzite", "dislocation": "threading edge (a-type) dislocation", "burgers_vector": "1/3⟨11-20⟩, 3.11 Å long", "line": "[0001]", "glide_plane": "{1-100}", "form": "4 ring (rings as seen along the line)", "defect": "Se in place of N", "series": ["Substitutes for N, and its vacancy, at the threading edge (a-type) dislocation (4 ring) in AlN, by defect", "Se in place of N at the dislocations of AlN, by dislocation"], "definition": "The defect's energy in the perfect crystal less that at its best place found at the core, each over the same cell without it, so that a positive value means attraction. The defect is defined by the atoms added and removed, and may take any shape. The main value has the Fermi level at the middle of each method's own gap, and on each side the charge that HSE06 makes stable there, among those found. The cores' own bands keep their filling.", "cell": "A periodic cell of 680 atoms, 10.0 Å long along the line, has two straight dislocations of opposite sign. Each lies 18 Å from the nearest other, and the cell was strained to cancel its mean stress, except along the line. One dislocation takes the defect.", "method": "Plane-wave PAW DFT in our DFT code, at 0 K, with no vibrations or spin–orbit coupling. Every run has a cutoff of 330 eV (the middle of its fade, and below the program's default for many elements) and Gaussian smearing of 0.01 eV. r²SCAN relaxed the structures, at its own lattice. The values in HSE06 and a dielectric-dependent r²SCAN hybrid (23.6% exact exchange, which is 1/ε∞ in r²SCAN) are single points on those. Each supercell's energy follows our DFT code's search for lower electronic states, magnetic ones included. The reference is a perfect supercell of 672 atoms with the same length along the line. Forces are under 0.02 eV/Å, at the k-point (¼, ¼, ¼). Charged cells have Kumagai and Oba's correction, with r²SCAN's static permittivity (a mean of 8.2), and the two cells are aligned by the potential at the atoms farthest from the cores. A charge counts only where our own test finds its carriers bound to the defect, and not spread through the cell or along a core. A carrier that only a hybrid's own relaxation would trap is missed.", "search": "At the core the learned potential PET-MAD made 62 relaxations, from unlike sites and from random leaps. At each charge of the main search another learned potential relaxed 42 starts. DFT relaxed 21 structures: the lowest of those and some sites picked for their strain or bonding, and at other charges its own lowest and some with a bond opened. The perfect crystal was searched likewise, with 3 in DFT.", "known_errors": "This kind of calculation missed its small check against measurements. In Si, r²SCAN binds neutral O 44% and neutral B 90% more strongly than measured, and neutral Au 53% more weakly, though measurements average over sites. A weaker check of sites, mostly against images of nitride alloys, passed with 9 of 10: in eight cases in GaN, AlN and diamond (four from one experiment) r²SCAN puts the solute on the observed side of the core, as its size alone would, and in GaN it picks the dislocation that gathers more Al, but not the one that gathers more Mg. Binding energies in other hosts, and the charge levels, are unchecked. In 15 repeats, a cell with 1.8 times the atoms changed r²SCAN's binding by 0.025 eV (3%) on average, and by up to 0.08 eV (20%) for a charged dopant in GaAs. In 5, a longer line changed it by 0.016 eV (1%) on average. In 29 random cases, two searches from different seeds, one twice as wide and neither with exchanges of atoms, gave main values within 0.05 eV in 25. For a vacancy and an interstitial in SiC they differed by 0.6 and 0.7 eV (19 and 66%). In 6 cases the energy at some charge differed by over 0.1 eV, so the other charges and the levels are less sure. On 67 bindings in 14 semiconductors, r²SCAN in VASP differed by 0.024 eV (2%) on average, and at most by 0.18 eV (43%), for Cu in InP. That leaves out five in which VASP ended in another spin state, and those in which it gave no value. In 58 tests of r²SCAN, PBEsol and RPBE on small cells, these settings gave forces within 0.5% of those at 600 eV with the default cores.", "doubts": ["Some of these results are doubtful; see the notes after them."], "charge": {"at_the_core": 1, "in_the_perfect_crystal": 1}, "binding_energy_eV": {"r²SCAN": 3.46, "HSE06": 3.38, "dielectric-dependent r²SCAN hybrid": 3.45}, "agreement": "All find attraction. They span 0.08 eV, or 2% of their mean size.", "by_charge": {"+2": {"r²SCAN at the core": "leaves holes in a band", "r²SCAN in the perfect crystal": "not calculated"}, "+1": {"r²SCAN at the core": "5 Al + 1 N at 2.50–3.07 Å, 0.0 μB", "r²SCAN in the perfect crystal": "4 Al at 2.28–2.34 Å, 0.0 μB", "binding_eV": {"r²SCAN": 3.46, "HSE06": 3.38}}, "0": {"r²SCAN at the core": "5 Al + 1 N at 2.49–3.07 Å, 1.0 μB", "r²SCAN in the perfect crystal": "4 Al at 2.28–2.37 Å, 1.0 μB", "binding_eV": {"r²SCAN": 5.38, "HSE06": 5.31}}, "−1": {"r²SCAN at the core": "4 Al + 1 N at 2.34–2.75 Å, 0.0 μB, but not stable while the clean core is neutral, so the core itself may hold these carriers", "r²SCAN in the perfect crystal": "not calculated"}, "−2": {"r²SCAN at the core": "4 Al + 1 N at 2.31–2.75 Å, 1.0 μB, but not stable while the clean core is neutral, so the core itself may hold these carriers", "r²SCAN in the perfect crystal": "not calculated"}, "−3": {"r²SCAN at the core": "leaves electrons in a band", "r²SCAN in the perfect crystal": "not calculated"}}, "charge_levels": {"about": "Transitions between the charges that count, in eV above the perfect crystal's valence edge, so with no shallow, hydrogen-like ones. HSE06 has only the charges that r²SCAN makes stable, or nearly so, in or near its gap, at the core or in the crystal. The core's are given only within the window in which the clean core stays neutral, as judged by the clean array's bands and by opening a bond to trap two carriers, with like trials of one. Here it's narrowed by a deeper trap, which separate runs found by relaxing a guest's charged form without the guest.", "r²SCAN": {"crystal's_gap": 4.91, "in_the_perfect_crystal": {"+1/0": 4.6}, "window": [0.56, 3.09], "at_the_core": {"+1/0": 2.68}, "binding_eV_with_the_Fermi_level_at_the_window's_ends": [3.46, 3.87]}, "HSE06": {"crystal's_gap": 5.59, "in_the_perfect_crystal": {"+1/0": 5.23}, "window": [0.63, 3.72], "at_the_core": {"+1/0": 3.31}, "binding_eV_with_the_Fermi_level_at_the_window's_ends": [3.38, 3.79]}}, "by_place": {"about": "r²SCAN's binding at each unlike place that it relaxed, with the charge +1 there and in the perfect crystal.", "columns": ["x from the core's middle (Å)", "y", "the clean site's volume (% over the crystal's)", "nearest atoms", "binding (eV)"], "rows": [[-0.1, 0.5, 16.3, "5 Al + 1 N at 2.50–3.07 Å", 3.46], [1.5, 1.2, 9.7, "4 Al + 1 N at 2.35–2.77 Å", 3.21], [-1.6, 1.2, 10.7, "4 Al + 1 N at 2.35–2.78 Å", 3.17], [-1.7, 1.3, 10.7, "4 Al + 1 N at 2.33–2.76 Å", 2.99], [11.7, -1.6, -0.8, "4 Al at 2.27–2.33 Å", -0.22, "between the dislocations"], [0.0, -2.7, -9.5, "4 Al at 2.21–2.32 Å", -1.66]]}, "structures_in_r²SCAN": {"about": "Of the main states. Atoms are given in Å from the guest, with z along the line, and at the core y normal to {1-100}. The crystal's nearest neighbours are 1.89 Å apart. A Löwdin charge depends on its basis, and suits only a comparison of the two places.", "clean_core": {"period_ang": 4.98, "in_4.98_ang_of_line": {"rings_of_3_4_5_or_7_atoms": {"4": 2}, "atoms_without_their_four_usual_neighbours": {"Al bonded to 5 N": 1, "N bonded to 5 Al": 1}}, "shortest_and_longest_bonds_ang": {"Al–N": [1.82, 2.23]}, "least_and_greatest_bond_angle_deg": [71, 149]}, "at_the_core": {"ang_from_the_core's_middle": 0.5, "side": "away from the extra half-plane (stretched)", "clean_site's_Voronoi_volume_percent_over_the_crystal's": 16.3, "clean_site's_neighbours": {"Al": 5}, "electron's_potential_energy_at_the_clean_site_over_the_far_atoms'_eV": -0.99, "nearest_atoms": "5 Al + 1 N at 2.50–3.07 Å", "ang_off_its_site": 0.25, "host_atoms_that_moved_over_0.3_bonds": 1, "Lowdin_charge_e": -0.16, "moment_added_to_the_cell_muB": 0.0, "charge_correction_eV": 0.05, "atoms": ["Se 0.00 0.00 0.00", "Al 2.14 1.03 0.78", "Al -1.24 -2.02 0.80", "Al 0.32 -0.38 -2.46", "Al -2.19 1.12 0.78", "Al 1.41 -2.12 0.74", "N 0.05 -3.07 0.03", "N 1.90 0.86 -2.47", "Al 0.47 -0.43 3.19", "N 1.76 2.73 0.10", "N -1.17 -1.79 -2.52", "N -1.79 2.82 0.08", "N -2.05 1.01 -2.47", "N 1.92 0.85 2.64", "N -1.15 -1.80 2.62"]}, "in_the_perfect_crystal": {"nearest_atoms": "4 Al at 2.28–2.34 Å", "ang_off_its_site": 0.06, "host_atoms_that_moved_over_0.3_bonds": 0, "Lowdin_charge_e": -0.15, "moment_added_to_the_cell_muB": 0.0, "charge_correction_eV": 0.06, "atoms": ["Se 0.00 0.00 0.00", "Al -1.85 1.07 0.79", "Al 1.85 1.07 0.79", "Al 0.00 -2.14 0.79", "Al 0.00 0.00 -2.34", "N 1.60 0.93 -2.51", "N 0.00 -1.85 -2.51", "N -1.60 0.93 -2.51", "Al 0.00 0.00 3.14", "N 3.19 0.01 0.07", "N -3.19 0.01 0.07", "N -1.60 2.75 0.07", "N 1.58 -2.76 0.07", "N 1.60 2.75 0.07", "N -1.58 -2.76 0.07", "N -1.59 0.92 2.63", "N 0.00 -1.84 2.63", "N 1.59 0.92 2.63"]}}, "notes_on_the_results": {"doubts": ["With the guest replaced by N again, the dislocation relaxed up to 0.46 eV below the clean cell in r²SCAN. In every method such a fall is taken off the binding of each state whose core has changed in that way, which for the main one is 0.23 eV in r²SCAN, 0.29 eV in HSE06 and 0.58 eV in the dielectric-dependent r²SCAN hybrid. A state that is only about halfway there is unsure by the whole fall, and a level includes any difference between its two charges' falls.", "Atoms over two bonds from the defect moved by up to 0.5 Å, so the core has shifted or been rebuilt, and the value holds for one defect in each 10 Å of line."]}, "run_times": ["r²SCAN relaxation of the host alone in the dipole's cell, with a search for lower electronic states, in our DFT code (680 atoms): 462 s on 16 vCPUs (AMD EPYC).", "a search of a defect's sites and shapes, with the learned potential PET-MAD, 2 runs (672 to 680 atoms): 230 to 636 s each on 16 vCPUs (AMD EPYC).", "r²SCAN relaxation of the defect in the dipole's cell, with a search for lower electronic states, in our DFT code, 21 runs (680 atoms): 26 to 88 s each on one H100.", "relaxations with a learned potential, and not DFT, 9 runs (672 to 680 atoms): 5 to 27 s each on one shared H100.", "r²SCAN relaxation of the host after the guest has left, in the dipole's cell, with a search for lower electronic states, in our DFT code, 9 runs (680 atoms): 25 to 39 s each on one H100.", "HSE06 single point of the defect in the dipole's cell, with a search for lower electronic states, in our DFT code, 4 runs (680 atoms): 46 to 47 s each on one H100.", "HSE06 single point of the host alone in the dipole's cell, with a search for lower electronic states, in our DFT code (680 atoms): 38 s on one H200.", "HSE06 single point of the host after the guest has left, in the dipole's cell, with a search for lower electronic states, in our DFT code, 3 runs (680 atoms): 39 to 44 s each on one H100.", "r²SCAN relaxation of carriers that the clean core traps, in the dipole's cell, with a search for lower electronic states, in our DFT code, 4 runs (680 atoms): 784 to 5,592 s each on 16 vCPUs (AMD EPYC, Intel Xeon).", "r²SCAN relaxation of the host after the guest has left, in the dipole's cell, with a search for lower electronic states, in our DFT code (680 atoms): 2,333 s on 16 vCPUs (Intel Xeon).", "HSE06 single point of carriers that the clean core traps, in the dipole's cell, with a search for lower electronic states, in our DFT code (680 atoms): 1,411 s on 32 vCPUs (Intel Xeon).", "HSE06 single point of the host after the guest has left, in the dipole's cell, with a search for lower electronic states, in our DFT code (680 atoms): 1,830 s on 32 vCPUs (Intel Xeon).", "dielectric-dependent r²SCAN hybrid single point of the defect in the dipole's cell, with a search for lower electronic states, in our DFT code (680 atoms): 61 s on one H100.", "dielectric-dependent r²SCAN hybrid single point of the host alone in the dipole's cell, with a search for lower electronic states, in our DFT code (680 atoms): 60 s on one H200.", "dielectric-dependent r²SCAN hybrid single point of the host after the guest has left, in the dipole's cell, with a search for lower electronic states, in our DFT code (680 atoms): 53 s on one H100.", "r²SCAN relaxation of the host alone in the perfect supercell, with a search for lower electronic states, in our DFT code (672 atoms): 371 s on 16 vCPUs (AMD EPYC).", "r²SCAN relaxation of the defect in the perfect supercell, with a search for lower electronic states, in our DFT code, 3 runs (672 atoms): 24 to 47 s each on one H100.", "HSE06 single point of the defect in the perfect supercell, with a search for lower electronic states, in our DFT code, 2 runs (672 atoms): 47 to 57 s each on one H100.", "HSE06 single point of the host alone in the perfect supercell, with a search for lower electronic states, in our DFT code (672 atoms): 45 s on one H200.", "dielectric-dependent r²SCAN hybrid single point of the defect in the perfect supercell, with a search for lower electronic states, in our DFT code (672 atoms): 60 s on one H100.", "dielectric-dependent r²SCAN hybrid single point of the host alone in the perfect supercell, with a search for lower electronic states, in our DFT code (672 atoms): 54 s on one H200."]}